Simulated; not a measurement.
{"formula": "Sc4Ni2Pd", "space_group": "R-3m", "property": "magnetic ground state among collinear orders", "method": {"name": "r²SCAN", "program": "dft", "known_error": "On metals of V to Ni other than oxides and halides in our tests, it told rightly whether a magnet has a net moment or is an antiferromagnet in 82 of 96, made strong magnets' net moments 14% too large on average, and gave moments to 13 of 22 that have no magnetic order. Its competing phases and elements may have used any of our builds. Put on one zero, their energies agreed within 0.13 meV per atom in nine of ten, but about one magnetic run in fifty ended in another state."}, "notes": ["The moments are spins alone, and a site's is that within a sphere whose radius is about 0.4 of its atom's shortest bond.", "The polarisation is averaged over about 0.1 eV.", "Moments that are too large can reverse the polarisation's sign, as they do in iron.", "In our tests r²SCAN made most magnetic metals' net moments too large, a few by over half. A weak moment can be several times too large, and even a large one may not be real."], "caution": "Some of these results are doubtful; see the notes after them.", "values": {"magnetic_order": "ferromagnetic", "kind_of_order_is_decided_in_this_method": false, "net_moment_μB_per_formula_unit": 0.21, "magnetisation_T": 0.019, "site_moments_μB": {"Ni": 0.12}, "spin_polarisation_at_fermi_level_percent": 1}, "structure": {"cell": {"a": 4.498, "c": 21.64}, "sites": [["Sc", "6c", 0, 0, 0.1293], ["Sc", "6c", 0, 0, 0.3808], ["Ni", "6c", 0, 0, 0.2538], ["Pd", "3a", 0, 0, 0]], "relaxed_in": "r²SCAN", "starting_structure": "a calculated one from the Alexandria database"}, "ground_state": {"method": "r²SCAN", "program": "dft", "energy_above_hull_meV_per_atom": 68}, "notes_on_the_results": {"notes": ["The magnetic order is undecided, since the lowest states are too close to rank with confidence. The values are for one of them. DFT often gives a metal weak moments that the real one lacks, so this one's may not be real.", "No state is clearly lower than this one, of those found from eight collinear starts. With the full k-points, and relaxed only where that promised a gain, the best other state, which has no moments, lies 0.3 meV per Ni higher. One rougher run, whose opposed spins are slight within the atomic spheres, ended 0.3 meV per Ni below parallel spins, and isn't counted among the other states."]}}